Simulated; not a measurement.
{"formula": "BaSb2F12", "space_group": "P-1", "property": "Seebeck coefficient against doping and temperature", "of": {"carriers": "electrons"}, "method": {"name": "Boltzmann equation at a constant relaxation time, on HSE06's bands with spin–orbit coupling, as our own script fitted them to its levels and r²SCAN's", "program": "The DFT code and BoltzTraP2 26.3.1", "known_error": "In our only tests with gaps over 1 eV in r²SCAN, on three oxides and TiCoSb, whose gaps reach 2.2 eV, it fell short of all 14 measured coefficients, typically by a third. Our checks add no k-points between the lines that a note describes, so a value can occasionally be off by several times what they show, above all where many bands cross near an edge, as in a supercell."}, "notes": ["Each mass is that of one parabolic band with as many electrons and the same conductivity or Seebeck coefficient.", "The values without an axis are for grains of all orientations side by side. In so low a symmetry the axes are the conductivity's principal ones, which are found anew at each doping and temperature.", "While one sign of carrier conducts, the coefficient depends on how the relaxation time changes with energy, and not on its length. The second set of values has scattering in proportion to the density of states, which in doped crystals missed measurements by more, nearly always falling short, and sometimes had the wrong sign.", "The highest power factor is sought among the dopings of 10¹⁷ to 10²¹ per cm³ that give the coefficient the carriers' own sign, and leave the Fermi level within 0.5 eV of the gap.", "Doping only moves the Fermi level in the static crystal's bands, which is crude at 10²¹ per cm³. Phonon drag and polarons are left out, and whether the crystal can be so doped or so heated isn't calculated.", "The remaining notes are on the crystal's structure and ground state.", "The gap of a halide in r²SCAN+rVV10 is typically 25 to 35% too narrow, by our tests."], "values": {"net_doping_per_cm3": [1e+18, 1e+19, 1e+20, 1e+21], "seebeck_coefficient_microvolt_per_K": {"300 K": [-458, -264, -100, -23], "600 K": [-549, -352, -168, -43], "900 K": [-602, -405, -214, -63]}, "seebeck_coefficient_with_scattering_by_density_of_states_microvolt_per_K": {"300 K": [-412, -220, -66, -4], "600 K": [-499, -302, -122, -8], "900 K": [-548, -351, -162, -16]}, "seebeck_coefficient_by_axis_microvolt_per_K": {"best conducting": {"300 K": [-458, -264, -100, -22], "600 K": [-549, -352, -168, -41], "900 K": [-601, -403, -212, -67]}, "second": {"300 K": [-458, -264, -100, -24], "600 K": [-549, -352, -168, -47], "900 K": [-603, -406, -215, -67]}, "third": {"300 K": [-458, -264, -100, -24], "600 K": [-550, -353, -168, -41], "900 K": [-603, -405, -215, -53]}}, "conductivity_over_relaxation_time_1e18_per_ohm_m_s": {"300 K": [0.036, 0.36, 3.4, 26], "600 K": [0.034, 0.34, 3.3, 25], "900 K": [0.032, 0.32, 3.1, 23]}, "conductivity_over_relaxation_time_by_axis_1e18_per_ohm_m_s": {"best conducting": {"300 K": [0.037, 0.37, 3.6, 27], "600 K": [0.035, 0.35, 3.4, 25], "900 K": [0.033, 0.33, 3.2, 24]}, "second": {"300 K": [0.036, 0.35, 3.4, 25], "600 K": [0.034, 0.34, 3.3, 25], "900 K": [0.032, 0.32, 3.1, 24]}, "third": {"300 K": [0.034, 0.34, 3.3, 25], "600 K": [0.033, 0.32, 3.1, 24], "900 K": [0.031, 0.3, 3.0, 22]}}, "fermi_level_above_the_conduction_band_bottom_eV": {"300 K": [-0.07, -0.01, 0.09, 0.41], "600 K": [-0.2, -0.08, 0.07, 0.4], "900 K": [-0.35, -0.17, 0.03, 0.38]}, "conductivity_mass_in_electron_masses": {"300 K": [0.79, 0.79, 0.82, 1.1], "600 K": [0.83, 0.83, 0.86, 1.1], "900 K": [0.89, 0.89, 0.92, 1.2]}, "seebeck_mass_in_electron_masses": {"300 K": [0.76, 0.76, 0.77, 0.77], "600 K": [0.77, 0.77, 0.78, 0.72], "900 K": [0.78, 0.78, 0.78, 0.71]}, "highest_power_factor_over_relaxation_time_1e10_W_per_m_K2_s": {"300 K": 3.5, "600 K": 9.5, "900 K": 16}, "doping_at_that_power_factor_per_cm3": {"300 K": 6e+19, "600 K": 2e+20, "900 K": 2e+20}, "seebeck_coefficient_at_that_power_factor_microvolt_per_K": {"300 K": -134, "600 K": -139, "900 K": -151}, "gap_of_these_bands_eV": 7.39}, "structure": {"cell": {"a": 4.916, "b": 4.924, "c": 8.864, "alpha": 101.96, "beta": 91.98, "gamma": 96.94}, "sites": [["Ba", "1a", 0, 0, 0], ["Sb", "2i", 0.4023, 0.3105, 0.7181], ["F", "2i", 0.1253, 0.4637, 0.8501], ["F", "2i", 0.1724, 0.9657, 0.7027], ["F", "2i", 0.2405, 0.4017, 0.547], ["F", "2i", 0.3116, 0.8524, 0.3812], ["F", "2i", 0.3781, 0.336, 0.2176], ["F", "2i", 0.4593, 0.7797, 0.092]], "relaxed_in": "r²SCAN+rVV10", "starting_structure": "a calculated one from the Materials Project"}, "ground_state": {"method": "r²SCAN+rVV10", "program": "dft", "energy_above_hull_meV_per_atom": 0, "magnetic_order": "none"}, "notes_on_the_results": {"notes": ["The bands are r²SCAN's, corrected by a fit to HSE06's own levels at 44 k-points. Near the edges the fit misses a point that is left out of it by about 3 meV, on average.", "The bands have a gap of 7.39 eV, against a gap of 5.92 eV in r²SCAN with spin–orbit coupling.", "Within 0.3 eV of their bottom, the conduction bands have minima at Γ (one valley).", "The sums count the calculated bands' states within 1.2 eV of the band edges, with BoltzTraP2's limit on the Fermi function's argument (fd._FD_XMAX) set to 60. For the second set, our script finds the mean squared velocity at each energy in bins of 0.005 meV, on up to eight randomly shifted k-meshes.", "BoltzTraP2 interpolated the bands from 1,204 k-points that symmetry leaves distinct, and misses further points near the edges by about 1 meV. The crystal's lattice planes lie up to 8.7 Å apart, so each k-point near a band edge was put on a line of 16 across the zone, at right angles to those planes. As a check, the sums were repeated with lines of half as many, and with a Fourier series that is smoother from one line to the next, each time with other random shifts. That changes the given tables of Seebeck coefficients and conductivities by 5% or less, with a coefficient's size taken as at least 86 μV/K and at most 500.", "The remaining notes are on the crystal's structure and ground state.", "The crystal's relaxation began in space group P1 with 15 atoms in the primitive cell, and ended within 0.03 Å of the higher symmetry of space group P-1."]}, "run_times": {"this_property": ["r²SCAN single point (15 atoms, 48 k-points): 14 s on 4 vCPUs (AMD EPYC).", "r²SCAN single point (15 atoms, 192 k-points): 14 s on 16 vCPUs (AMD EPYC).", "r²SCAN single point with band energies (15 atoms, 48 k-points, bands at 184 k-points): 17 s on 16 vCPUs (AMD EPYC).", "r²SCAN single point with band energies (15 atoms, 48 k-points, bands at 37 k-points): 22 s on 4 vCPUs (AMD EPYC).", "r²SCAN+SOC single point with band energies, 12 runs (15 atoms, 48 k-points): from 25 s (bands at 14 k-points) to 3.9 min (bands at 115 k-points) on 16 vCPUs, summing to 28 min.", "Gaussian-process model of a hybrid's correction to the bands, 3 runs: 2 s each on 4 vCPUs (AMD EPYC), summing to 6 s.", "HSE06+SOC single point with band energies, 2 runs (15 atoms, 24 k-points, light settings): 5.2 min (bands at 18 k-points) and 5.4 min (bands at 12 k-points) on 16 vCPUs (AMD EPYC).", "BoltzTraP2, band interpolation and Boltzmann transport, 3 runs (15 atoms, 20 bands): from 35 s (604 irreducible k-points) to 49 s (1,204 irreducible k-points) on 4 vCPUs (Intel Xeon), summing to 2.2 min.", "BoltzTraP2, band interpolation and search for valleys (15 atoms, 20 bands, 171 irreducible k-points): 2 s on 4 vCPUs (Intel Xeon).", "Together these used 11 vCPU-hours."]}}